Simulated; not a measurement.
{"formula": "Rb4VS4", "space_group": "P4_2/nmc", "property": "electric field gradients and quadrupole couplings", "method": {"name": "r²SCAN+rVV10", "program": "dft", "known_error": "In our tests on 74 crystals, none a known magnet or with a U, 83 quadrupole couplings lay typically 10% from the measured ones, but small ones can be far off, and in four salts with nearly degenerate d orbitals Fe's Mössbauer splittings were mostly 1.6 to 3 times too large."}, "notes": ["The gradients are for atoms at rest. Vzz is the tensor's principal value of largest size. A coupling is the size of eQVzz/h, for the isotope's tabulated quadrupole moment Q (Stone, IAEA, INDC(NDS)-0833, 2021).", "The gradients are those of the magnetic state, whose order, uneven filling of the orbitals or slight distortion can give a site a gradient or an asymmetry that the structure's symmetry forbids. Where it makes a site's atoms differ, the largest is given. An NQR line leaves out the hyperfine field of that order, which would split it.", "The remaining notes are on the crystal's structure and ground state.", "Without a U, the gap in r²SCAN+rVV10 of a compound with moments on an open d shell can be several times too narrow.", "r²SCAN+rVV10 can choose the wrong magnetic order, or give one to a crystal that really has none."], "caution": "The crystal's structure or ground state is in some doubt; see the notes after the results.", "structure": {"origin_choice": 2, "cell": {"a": 9.09, "c": 6.933}, "sites": [["Rb", "8g", 0.25, 0.0286, 0.6014], ["V", "2a", 0.75, 0.25, 0.75], ["S", "8g", 0.25, 0.5441, 0.0759]], "relaxed_in": "r²SCAN+rVV10", "starting_structure": "a calculated one from the Alexandria database"}, "values": {"sites": {"Rb": {"Vzz_1e21_V_per_m2": 2.77, "asymmetry": 0.31, "isotope": "87Rb", "quadrupole_coupling_size_MHz": 8.94, "highest_NQR_line_MHz": 4.54}, "V": {"Vzz_1e21_V_per_m2": -6.39, "asymmetry": 0.0, "Vzz_axis": "along c", "isotope": "51V", "quadrupole_coupling_size_MHz": 8.04, "highest_NQR_line_MHz": 1.72}, "S": {"Vzz_1e21_V_per_m2": 2.41, "asymmetry": 0.64, "isotope": "33S", "quadrupole_coupling_size_MHz": 4.05, "highest_NQR_line_MHz": 2.16}}}, "ground_state": {"method": "r²SCAN+rVV10", "program": "dft", "energy_above_hull_meV_per_atom": 0, "magnetic_order": "ferromagnetic", "kind_of_order_is_decided_in_this_method": false}, "notes_on_the_results": {"notes": ["By Löwdin's projections, V's d orbitals hold 3.66 electrons, and dxy + dx²−y² − (dxz + dyz)/2 − dz² is −0.50, with z along the axis of Vzz. These counts move charge from anions to cations, so they compare only between sites with like neighbours, and to about 0.03 electron. A positive imbalance makes Vzz more positive, but uneven p orbitals, which aren't counted, often outweigh it.", "The remaining notes are on the crystal's structure and ground state.", "The magnetic order is undecided, since the lowest states are too close to rank with confidence.", "The gap depends on the order: in r²SCAN+rVV10 and on the same k-points, another state, with opposed spins and no net moment, has a gap that is 0.08 eV wider."]}, "run_times": {"this_property": ["r²SCAN+rVV10 single point with electric field gradients (18 atoms, 64 k-points, spin-polarised): 41 s on 16 vCPUs (Intel Xeon).", "r²SCAN+rVV10 single point (18 atoms, 64 k-points, spin-polarised): 30 s on 16 vCPUs (AMD EPYC).", "Together these used 19 vCPU-minutes."]}}